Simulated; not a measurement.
{"formula": "SrCaSbF2", "space_group": "I4mm", "property": "optical response and colour of a metal", "method": {"name": "r²SCAN", "program": "dft", "known_error": "In our tests on 21 metals, its reflectance near 633 nm missed the measured one by 4 percentage points in the median, but by 19 to 28 in copper, TiN and AuAl₂, and in an earlier test by 38 in VN."}, "notes": ["The spectrum is that of independent particles, without local fields or spin–orbit coupling. The free electrons' damping isn't calculated, but taken as 0.1 eV. The transitions between bands are smeared by 0.1 eV, and their lifetimes, which would smooth peaks and dips, are left out.", "The lowest plasmon is taken as the first energy at which ε₁ rises through zero with an ε₂ under 2, or under 5 if that zero is sharp. The strongest peak of energy loss can lie far higher."], "values": {"unscreened_plasma_energy_of_free_electrons_eV": 4.5, "least_unscreened_plasma_energy_over_polarisations_eV": 0.07, "polarisation_of_plasmon_and_onset": "across c", "lowest_plasmon_eV": 2.6, "interband_onset_eV": null, "width_of_clear_window_above_plasmon_eV": 1.0, "reflectance_percent": {"450 nm": 7, "550 nm": 62, "633 nm": 66, "650 nm": 66}, "permittivity_at_633_nm": {"ε1": -0.81, "ε2": 0.31}, "dip_in_reflectance": {"wavelength_nm": 440, "reflectance_percent": 6}, "interband_ε2": {"0.5 eV": 0.19, "0.75 eV": 0.06, "1 eV": 0.03, "1.25 eV": 0.02, "1.5 eV": 0.03, "2 eV": 0.04, "3 eV": 0.06, "5 eV": 7.3}, "plasmonic_quality_−ε1/ε2_at_633_nm": 2.6, "colour_CIELAB": {"L*": 81, "a*": -13, "b*": 63, "C*": 65}, "sunlight_absorbed_by_an_opaque_piece_percent": 43, "daylight_through_a_10_nm_film_percent": 83, "width_of_hyperbolic_range_eV": 2.24, "absorption_of_a_small_sphere_in_water_um2_per_um3": {"400 to 700 nm": 38, "700 to 1350 nm": 2.8}, "mean_interband_ε2_from_800_to_2500_nm": 0.05}, "structure": {"cell": {"a": 3.916, "c": 13.882}, "sites": [["Sr", "2a", 0, 0, 0], ["Ca", "2a", 0, 0, 0.3022], ["Sb", "2a", 0, 0, 0.6548], ["F", "4b", 0, 0.5, 0.3929]], "relaxed_in": "r²SCAN", "starting_structure": "a calculated one from the Alexandria database"}, "ground_state": {"method": "r²SCAN", "program": "dft", "energy_above_hull_meV_per_atom": 39, "magnetic_order": "none"}, "notes_on_the_results": {"notes": ["A reflectance is a flat surface's at normal incidence, and the colour is that of its mirror reflection in daylight. They and ε are means over polarisations. The film is free-standing, and the sunlight is AM1.5G. The sphere is far smaller than the wavelength, and a value for a range is a mean over photon energy. The dip is the lowest clear local minimum from 390 to 750 nm, and its place is only rough.", "The crystal is so anisotropic that the film is calculated from the whole tensor of ε, and not from its mean. The film's value is the daylight that passes through flat grains which are much wider than the wavelength, averaged over all their orientations, for unpolarised light that falls face on. A single crystal 10 nm thick would pass 66 to 94%, depending on its orientation. A film whose grains are far smaller than its thickness would pass 79%, by Bruggeman's effective medium. We haven't tested either model of the grains against a measured film, and grains of a size between them can give a value outside both.", "The free electrons' plasma energy is 4.50 eV (5.5 across c and 0.1 along c). The plasmon is given for light polarised across c, where the crystal conducts best. With the transitions between bands, the lowest plasmon lies at 2.60 eV, where that polarisation's ε₁ rises through zero and ε₂, with the free electrons' part, is 0.24. By axis, the lowest plasmons are: 2.60 eV across c and 7.78 eV along c.", "Up to 8 eV, the mean ε₂ of the transitions between bands has local peaks of 12 at 4.7 eV and 2.3 at 6.8 eV. For light polarised across c, the ε₂ of the transitions between bands is already over 1 at 0.3 eV, the lowest energy that is looked at, so no onset is given. But it falls under 1 higher up. Counting only energies below 5 eV, it stays there longest from 0.35 eV, and that stretch ends at 3.60 eV. It stays under 1 from the plasmon up to 3.60 eV, which is a clear window of 1.00 eV.", "At 633 nm, by axis, ε is −3.9 + 0.45i across c and 5.3 + 0.02i along c. Depending on the polarisation, it reflects 91% across c and 16% along c, a contrast of 75 points.", "Between 0.5 and 5 eV, a small sphere of it in water absorbs with its most prominent peak at 2.00 eV, where its cross-section for each volume is 333 μm² per μm³ and ε is −3.5 + 0.43i for the polarisation that absorbs most. The sphere's plasmon needs ε₁ near −3.5 and a small ε₂.", "From 0.3 eV, the lowest energy that is looked at, to 2.54 eV the crystal is hyperbolic: ε₁ is negative for one polarisation and positive for another, and in both larger in size than ε₂. The loss matters least at 1.40 eV, where ε is −12 + 1.1i across c and 5.1 + 0.00i along c. Its upper end is set by the negative ε₁, and just beyond it ε is −0.22 + 0.24i across c."]}, "run_times": {"this_property": ["r²SCAN single point with independent-particle optics (5 atoms, 576 k-points, 66 bands, k·p interpolation between the k-points): 55 s on 4 vCPUs (Intel Xeon)."]}}